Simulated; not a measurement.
{"series": "Ir(cyclo[C(CHCH3)CHCHCHCH])*, on the clean faces of conductors", "what_changes": "the face", "about": "These values are gathered from the members' own records, and the series may have further members that aren't given here. A pair of members is compared in the methods that have both. The methods disagree on it if two put it in opposite orders, each by more than any stated margin, and it's otherwise too close to tell if one is within that margin. Signs are counted likewise. A percentage is null where the mean size is within the margin. Agreement between methods doesn't show that they're right.", "quantities": [{"quantity": "the energy of Ir(solid) + 7 CH4(g) → Ir(cyclo[C(CHCH3)CHCHCHCH])* + 10 H2(g), in eV", "methods_and_checks": ["Plane-wave PAW DFT. rev-vdW-DF2 made the structures and vibrations, from starts that learned potentials proposed, and r²SCAN+rVV10, optB88-vdW and RPBE are single points on those structures. optB88-vdW is close kin to rev-vdW-DF2, so their agreement shows little, and RPBE has no dispersion, so it binds large fragments too weakly. A star marks what is adsorbed. Each fragment is alone in its cell on a clean face, where a film that grows is crowded and rough. Energies are electronic, with no zero-point energy unless they say so. Against 9 binding energies of H, O and small molecules on Ru, Rh and Ir, derived from measurements, the mean absolute error was 0.33 eV (29% of the mean size) in rev-vdW-DF2, 0.49 (43%) in r²SCAN+rVV10, 0.33 (29%) in optB88-vdW and 0.29 (25%) in RPBE. In rev-vdW-DF2, all of them were too strong. RPBE's error is mostly that of NH₃ and two alkanes, which it binds too weakly or not at all. In rev-vdW-DF2, 7 differences between them of over 0.2 eV (0.61 on average) were 25% off, and 100% had the right sign. So rev-vdW-DF2 missed our pass mark (0.2 eV and 25%, with differences under 50% off and 85% right in sign). Trends between faces are barely tested. No measured case had a halogen, a precursor or a large ligand, or was on Mo or a compound. In all 26 whole reactions that were checked against tabulated enthalpies (of metal halides, carbonyls and RuO₄), all four methods put the way from the gaseous precursor to the film too far uphill, by a mean 1.6 to 1.9 eV a molecule (47% to 57% of the mean size). Their spread doesn't show this error, and how it's shared among the steps is unknown."], "members": [{"member": "Ir(111)", "rev-vdW-DF2": 6.46, "r²SCAN+rVV10": 7.07, "optB88-vdW": 6.43, "RPBE": 8.58}, {"member": "Ir(211)", "note": "It has a ring that lies on the slab, and holds its Ir by only one carbon, so it's well on the way to splitting.", "rev-vdW-DF2": 4.42, "r²SCAN+rVV10": 4.9, "optB88-vdW": 4.55, "RPBE": 6.85}, {"member": "IrAl(110)", "rev-vdW-DF2": 6.79, "r²SCAN+rVV10": 7.44, "optB88-vdW": 6.91, "RPBE": 8.88}, {"member": "IrSi(011)", "rev-vdW-DF2": 5.7, "r²SCAN+rVV10": 6.31, "optB88-vdW": 5.74, "RPBE": 7.65}], "agreement": {"margin": 0.05, "all methods but RPBE": {"on_each_member's_sign": {"agree": 4, "disagree": 0}, "on_each_pair's_order": {"agree": 6, "disagree": 0}}, "all methods": {"on_each_member's_sign": {"agree": 4, "disagree": 0}, "on_each_pair's_order": {"agree": 6, "disagree": 0}}, "r²SCAN+rVV10 against rev-vdW-DF2": {"on_each_member's_sign": {"agree": 4, "disagree": 0}, "on_each_pair's_order": {"agree": 6, "disagree": 0}, "mean_difference": 0.588, "mean_absolute_difference_as_percent_of_the_mean_size": 10.1, "mean_absolute_difference_in_changes_between_members_as_percent_of_their_mean_size": 6.5}, "optB88-vdW against rev-vdW-DF2": {"on_each_member's_sign": {"agree": 4, "disagree": 0}, "on_each_pair's_order": {"agree": 6, "disagree": 0}, "mean_difference": 0.065, "mean_absolute_difference_as_percent_of_the_mean_size": 1.4, "mean_absolute_difference_in_changes_between_members_as_percent_of_their_mean_size": 7.1}, "RPBE against rev-vdW-DF2": {"on_each_member's_sign": {"agree": 4, "disagree": 0}, "on_each_pair's_order": {"agree": 6, "disagree": 0}, "mean_difference": 2.15, "mean_absolute_difference_as_percent_of_the_mean_size": 36.8, "mean_absolute_difference_in_changes_between_members_as_percent_of_their_mean_size": 18.7}}}]}